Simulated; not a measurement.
{"formula": "Al2TeS4", "space_group": "I4/m", "property": "electric field gradients and quadrupole couplings", "method": {"name": "r²SCAN", "program": "dft", "known_error": "In our tests on 74 crystals, 83 quadrupole couplings of various elements lay typically 10% from the measured ones, and within 25% four times in five, though small ones can be far off."}, "notes": ["The gradients are for atoms at rest. Vzz is the tensor's principal value of largest size. A coupling is the size of eQVzz/h, for the isotope's tabulated quadrupole moment Q (Stone, IAEA, INDC(NDS)-0833, 2021).", "Spin–orbit coupling is left out, which can move the gradients at and beside Te. In our tests it moved some heavy elements' by next to nothing, and Bi's in Bi₂Se₃ by over half.", "The remaining notes are on the crystal's structure and ground state.", "The gap in r²SCAN is typically 20 to 30% too narrow, by our tests."], "caution": "Some of these results are doubtful; see the notes after them.", "structure": {"cell": {"a": 7.426, "c": 6.078}, "sites": [["Al", "4d", 0, 0.5, 0.25], ["Te", "2a", 0, 0, 0], ["S", "8h", 0.152, 0.3308, 0]], "relaxed_in": "r²SCAN", "starting_structure": "a calculated one from the Alexandria database"}, "values": {"sites": {"Al": {"Vzz_1e21_V_per_m2": -1.23, "asymmetry": 0.0, "Vzz_axis": "along c", "isotope": "27Al", "quadrupole_coupling_size_MHz": 4.35, "highest_NQR_line_MHz": 1.31}, "Te": {"Vzz_1e21_V_per_m2": -147, "asymmetry": 0.0}, "S": {"Vzz_1e21_V_per_m2": -5.53, "asymmetry": 0.87, "isotope": "33S", "quadrupole_coupling_size_MHz": 9.28, "highest_NQR_line_MHz": 5.19}}}, "ground_state": {"method": "r²SCAN", "program": "dft", "energy_above_hull_meV_per_atom": 21, "magnetic_order": "none"}, "notes_on_the_results": {"notes": ["By Löwdin's projections, Al's p orbital along the axis of Vzz holds 0.53 electrons, and the two across it 0.53 each on average. These counts move charge from anions to cations, so they compare only between sites with like neighbours, and to about 0.03 electron. In our tests an imbalance of under 0.2 electron followed the gradient poorly.", "Where the asymmetry is near 1, Vzz's sign and axis say little."]}, "run_times": {"this_property": ["r²SCAN single point with electric field gradients (7 atoms, 6×6×6 k-mesh): 6 s on 4 vCPUs (AMD EPYC).", "r²SCAN single point (7 atoms, 6×6×6 k-mesh): 8 s on 4 vCPUs (AMD EPYC).", "Together these used 56 vCPU-seconds."]}}